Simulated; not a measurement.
{"formula": "Mg6RhCu5", "space_group": "Cmmm", "property": "orbital make-up of the electronic states", "method": {"name": "r²SCAN, with Löwdin's projections of the states", "program": "our DFT code", "known_error": "In our tests on 61 crystals, our DFT code and VASP agreed within 0.05 eV on a centre and 1 point on a share nine times in ten, but another choice of orbitals often changes a share by 10 to 60% of itself, and typically moves a centre by 0.1 eV, or by 0.3 for an early metal's d and 0.7 for a metal's p."}, "notes": ["Our DFT code projects the states on free atoms' orbitals, made orthogonal by Löwdin's method, and our own script averages over energy, so counts and shares are approximate.", "A shell's centre is the mean energy of the middle 80% of its filled states, over all its element's atoms, and its marks are the means around their 10% and 90% points. Its count includes its share of the bonds, so a formally empty shell has one too.", "Energies are from the Fermi level, and states are counted down to −12 eV. A shell may have gaps between its marks, so its centre is a mean and needn't be a level. Weight in a distant band can pull a mark far out, and the centre too.", "Densities of states are of both spins, and are converged to about 5%, except beside narrow peaks and in dips. Those at the Fermi level are averaged over about 0.1 eV, so beside a steep edge they take in its tail."], "caution": "Some of these results are doubtful; see the notes after them.", "structure": {"cell": {"a": 4.419, "b": 13.287, "c": 6.17}, "sites": [["Mg", "4k", 0, 0, 0.2486], ["Mg", "8n", 0, 0.3349, 0.2478], ["Rh", "2b", 0.5, 0, 0], ["Cu", "2c", 0.5, 0, 0.5], ["Cu", "4i", 0, 0.1647, 0], ["Cu", "4j", 0, 0.1693, 0.5]], "relaxed_in": "r²SCAN", "starting_structure": "a calculated one from the Alexandria database"}, "values": {"filled_shells": {"Rh 4d": {"electrons_per_atom": 9.0, "centre_eV": -2.1, "lower_mark_eV": -3.6, "upper_mark_eV": -1.0}, "Cu 3d": {"electrons_per_atom": 9.9, "centre_eV": -3.16, "lower_mark_eV": -3.8, "upper_mark_eV": -2.5}}, "states_at_the_fermi_level_per_eV_per_atom": 0.34, "mean_states_per_eV_per_atom_in_ranges_from_the_fermi_level": {"−1.5 to 0 eV": 0.38, "−0.3 to 0 eV": 0.36, "0 to 0.3 eV": 0.33, "0 to 1.5 eV": 0.28}, "shares_at_the_fermi_level_percent": {"Rh 4d": 13, "Cu 3d": 8, "the rest": 78}, "states_at_the_fermi_level_per_eV_per_atom_of_its_element": {"Rh 4d": 0.54, "Cu 3d": 0.066}}, "ground_state": {"method": "r²SCAN", "program": "our DFT code", "energy_above_hull_meV_per_atom": 63, "magnetic_order": "none"}, "notes_on_the_results": {"notes": ["Within 1.5 eV of the Fermi level the density of states, per eV and atom and averaged over about 0.1 eV, is highest (0.50) at the lower end of that range. Within 1.5 eV of the Fermi level it is lowest (0.24) at +1.20 eV.", "The rest of the states lies in shells that aren't named, such as most elements' outer s, or in no orbital, as between the atoms. At the Fermi level it is so large that the named shells are a poor description. Most metals' empty p shells aren't projected on, so their neighbours' counts and shares take in part of that weight."]}, "run_times": {"this_property": ["Our DFT code, r²SCAN single point with density of states (12 atoms, 486 k-points, 2,816-point k-mesh for the density of states): 59 s on 16 vCPUs (Intel Xeon)."]}}